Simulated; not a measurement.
{"subject": "Diffusion of Ca along the Σ5 (210)[001] symmetric tilt boundary of Rh (fcc)", "series": ["Solutes and the host's own atoms diffusing along the Σ5 (210)[001] symmetric tilt boundary of Rh (fcc), in which the moving element changes", "Diffusion of Ca along grain boundaries of Rh (fcc), in which the boundary changes", "Diffusion of Ca along the Σ5 (210)[001] symmetric tilt boundary of metals, in which the host changes"], "method": "Plane-wave PAW r²SCAN, at a cutoff of 450 eV, with no spin–orbit coupling, zero-point energy, tunnelling or entropy. The periodic cell has 150 sites and one defect, 8.5 Å from its images. Its size is fixed, as are the atoms at its second boundary, 13.1 Å away. The perfect crystal's cell has 108 sites, and meshes that are about as dense. A learned potential proposed the defect's forms and the hops between them, some of several atoms at once, within about 4.5 Å of the boundary. An optimiser of ours then relaxed on r²SCAN's forces the forms that might be lowest, and the forms and saddles of the lowest routes, aiming at 0.03 eV/Å, on 5 k-points and with a Gaussian smearing of 0.25 eV. Those runs had no spin. It passed by those of the host's hops that the potential, corrected by the case's DFT results, put about 0.3 eV or more under their route's top. Hops in which atoms pass from site to site in a ring round the cell were left out. Each relaxed hop was traced from end to end, in steps that move no atom by more than about 1 Å, so a short one may have no points but its ends and its top. No frequencies were calculated. Each energy is a single point on 25 k-points, with a search for lower electronic states, extrapolated from a smearing of 0.15 eV. There the program solves a few k-points and interpolates to the rest, and the search's trials take a coarser mesh. The other methods are such single points on r²SCAN's deciding structures, on 25 k-points, scaled to their own volume of Rh: PBEsol (360 eV, lengths × 0.9943) and RPBE (360 eV, lengths × 1.0142). Lengths, charges and moments are r²SCAN's. A route is a chain of hops that carries Ca on without end, at least partly along the named direction, and its migration barrier is its highest point over that defect's lowest form. A guest and its vacancy or extra atom travel together, within about half the cell's width, so routes on which they part are left out. Each activation energy counts from the lowest state in its own cell, so where the boundary binds the mover it can have a higher one than the crystal and still carry more. An activation energy adds the cost of forming that defect from the lowest state of Ca in the same cell, with the host's atoms taken from or given to the perfect crystal.", "known_errors": "In random cases without a gap, a second search, twice as hard and on another potential, changed the easiest direction's value by 0.03 eV on average (2% of the mean value), and by over 0.1 eV in 4 of 32, and the other direction's by 0.02 eV on average (1% of the mean value), and by over 0.1 eV in 3 of 32. In tests, mostly of metals' grain boundaries, a new search in a cell of about twice the area changed the easiest direction's value by 0.15 eV on average (8% of the mean value), and by over 0.1 eV in 7 of 12, and the other direction's by 0.13 eV on average (6% of the mean value), and by over 0.1 eV in 3 of 11. One ordered boundary or interface at 0 K isn't a real one, which is more disordered and has many routes.", "lab_check": "This sort missed its lab check, of activation energies in metals. Differences between guests in one metal were off by 0.41 eV, or 148% of their measured size. Differences between metals' self-diffusion were off by 0.50 eV, or 54% of their measured size. Most guests' measurements are of the triple product, which includes segregation, and were compared with the route's top over the guest in the perfect crystal. The median of three of our higher-energy boundaries stood for a polycrystal. Each was taken in its easiest direction, though a real polycrystal needs the harder ones too.", "clean_boundary": {"method": "r²SCAN", "crystal": "fcc", "sigma": 5, "disorientation_deg": 36.87, "energy_J_m2": 1.457, "excess_volume_A": 0.38, "work_of_separation_J_m2": 4.15, "roomiest_hole_radius_A": 2.2, "roomiest_hole_radius_in_the_bulk_A": 1.9, "repeat_in_coincidence_cells": 1, "found_by": "A search of 1,798 trials on interatomic potentials, ranked by the learned PET-MAD, varied the grains' slide, the boundary's number of atoms and its repeat, at the crystal's composition. r²SCAN relaxed the lowest candidates, and this is the lowest of those that ended soundly, or the simplest that ties with it."}, "doubts": ["Some of these results are doubtful; see the notes after them."], "in_the_perfect_crystal": [{"defect": "Ca on a site", "searched": {"PET-MAD": {"starts": 5, "forms": 1}, "r²SCAN": {"forms": 1}}, "forms": [{"form": "A", "Ca": {"neighbours_A": {"Rh": [2.75, 2.75, 2.75, 2.75, 2.75, 2.75, 2.75, 2.75, 2.75, 2.75, 2.75, 2.75]}, "next_atom_beyond_those_A": 3.78, "Voronoi_volume_A3": 14.8, "from_the_nearest_Rh_site_A": 0.0, "Bader_charge_e": 1.2}, "over_the_lowest_form_eV": {"r²SCAN": 0.0}}], "lowest_form_over_the_lowest_state_of_Ca_here_eV": {"r²SCAN": 0.0, "PBEsol": 0.0, "RPBE": 0.0}}, {"defect": "Ca in place of Rh, with one Rh vacancy", "searched": {"PET-MAD": {"starts": 20, "forms": 5, "paths": 8}, "r²SCAN": {"forms": 2, "paths": 2}}, "forms": [{"form": "A", "Ca": {"neighbours_A": {"Rh": [2.66, 2.66, 2.66, 2.66, 2.77, 2.77, 2.9, 2.9, 2.9, 2.9, 3.04]}, "next_atom_beyond_those_A": 3.49, "Voronoi_volume_A3": 16.9, "from_the_nearest_Rh_site_A": 0.37, "Bader_charge_e": 1.24}, "emptiest_Rh_site_before_it_was_emptied": {"neighbours_A": {"Rh": [2.69, 2.69, 2.69, 2.69, 2.69, 2.69, 2.69, 2.69, 2.69, 2.69, 2.69, 2.69]}, "next_atom_beyond_those_A": 3.8, "Voronoi_volume_A3": 13.7}, "nearest_atom_to_that_site_now_A": 2.32, "Ca_to_that_A": 2.32, "over_the_lowest_form_eV": {"r²SCAN": 0.0}}, {"form": "B", "Ca": {"neighbours_A": {"Rh": [2.75, 2.75, 2.75, 2.75, 2.75, 2.76, 2.76, 2.76, 2.76, 2.77, 2.77, 2.77]}, "next_atom_beyond_those_A": 3.77, "Voronoi_volume_A3": 14.8, "from_the_nearest_Rh_site_A": 0.02, "Bader_charge_e": 1.2}, "emptiest_Rh_site_before_it_was_emptied": {"neighbours_A": {"Rh": [2.69, 2.69, 2.69, 2.69, 2.69, 2.69, 2.69, 2.69, 2.69, 2.69, 2.69, 2.69]}, "next_atom_beyond_those_A": 3.8, "Voronoi_volume_A3": 13.7}, "nearest_atom_to_that_site_now_A": 2.59, "Ca_to_that_A": 4.64, "over_the_lowest_form_eV": {"r²SCAN": 0.44}}], "lowest_form_over_the_lowest_state_of_Ca_here_eV": {"r²SCAN": 1.36, "PBEsol": 1.56, "RPBE": 1.23}, "main_hops": [{"hop": 1, "between_forms": ["A", "A"], "atoms_that_move_A": [["Ca", 1.96]], "Ca_at_the_top": {"neighbours_A": {"Rh": [2.54, 2.54, 2.54, 2.54]}, "next_atom_beyond_those_A": 3.0, "Voronoi_volume_A3": 18.2, "Bader_charge_e": 1.24}, "top_over_its_two_ends_eV": {"r²SCAN": [0.33, 0.33]}, "top_over_the_lowest_form_eV": {"r²SCAN": 0.33}}, {"hop": 2, "between_forms": ["A", "B"], "atoms_that_move_A": [["Rh", 2.55]], "Rh_at_the_top": {"neighbours_A": {"Rh": [2.45, 2.46, 2.48, 2.48]}, "next_atom_beyond_those_A": 2.88, "Voronoi_volume_A3": 17.2, "Bader_charge_e": 0.0}, "top_over_its_two_ends_eV": {"r²SCAN": [1.8, 1.36]}, "top_over_the_lowest_form_eV": {"r²SCAN": 1.8}}], "lowest_route_in_any_direction": {"hops_in_a_repeat": 7, "repeat_A": 2.69, "highest_hop": 2, "migration_barrier_eV": {"r²SCAN": 1.8, "PBEsol": 1.95, "RPBE": 1.67}}}, {"defect": "Ca as an interstitial, or on a site beside an interstitial Rh atom", "not_calculated": "The learned potential put this defect's forms, and any routes that it found, over 1 eV above another's."}], "at_the_boundary": [{"defect": "Ca on a site", "searched": {"PET-MAD": {"starts": 27, "forms": 11}, "r²SCAN": {"forms": 1}}, "forms": [{"form": "A", "Ca": {"height_A": 0.04, "neighbours_A": {"Rh": [2.87, 2.87, 2.87, 2.88, 2.88, 2.88, 2.88, 2.89, 2.89, 2.9, 2.9, 2.91]}, "next_atom_beyond_those_A": 3.76, "Voronoi_volume_A3": 17.6, "from_the_nearest_Rh_site_A": 0.01, "Bader_charge_e": 1.29}, "over_the_lowest_form_eV": {"r²SCAN": 0.0}}]}, {"defect": "Ca in place of Rh, with one Rh vacancy", "searched": {"PET-MAD": {"starts": 252, "forms": 215, "paths": 742}, "r²SCAN": {"forms": 33, "paths": 25, "further_tops_looked_at": 29}}, "forms": [{"form": "A", "Ca": {"height_A": 0.04, "neighbours_A": {"Rh": [2.82, 2.85, 2.85, 3.13, 3.13, 3.14, 3.14, 3.15, 3.17, 3.34, 3.34, 3.35, 3.35, 3.6, 3.61]}, "next_atom_beyond_those_A": 3.97, "Voronoi_volume_A3": 20.9, "from_the_nearest_Rh_site_A": 1.18, "Bader_charge_e": 1.38}, "emptiest_Rh_site_before_it_was_emptied": {"height_A": 1.15, "neighbours_A": {"Rh": [2.37, 2.58, 2.58, 2.6, 2.6, 2.65, 2.65, 2.78, 2.78, 2.85]}, "next_atom_beyond_those_A": 3.63, "Voronoi_volume_A3": 14.3}, "nearest_atom_to_that_site_now_A": 1.19, "Ca_to_that_A": 1.19, "over_the_lowest_form_eV": {"r²SCAN": 0.0}}, {"form": "B", "Ca": {"height_A": 1.2, "neighbours_A": {"Rh": [2.69, 2.75, 2.78, 2.88, 2.95, 2.98, 2.98, 3.02, 3.1, 3.22, 3.29, 3.35, 3.39, 3.43, 3.44]}, "next_atom_beyond_those_A": 3.89, "Voronoi_volume_A3": 18.9, "from_the_nearest_Rh_site_A": 0.78, "Bader_charge_e": 1.32}, "emptiest_Rh_site_before_it_was_emptied": {"height_A": 1.15, "neighbours_A": {"Rh": [2.37, 2.58, 2.58, 2.6, 2.6, 2.65, 2.65, 2.78, 2.78, 2.85]}, "next_atom_beyond_those_A": 3.63, "Voronoi_volume_A3": 14.3}, "nearest_atom_to_that_site_now_A": 2.06, "Ca_to_that_A": 2.06, "over_the_lowest_form_eV": {"r²SCAN": 0.97}}, {"form": "C", "Ca": {"height_A": 1.27, "neighbours_A": {"Rh": [2.78, 2.78, 2.93, 2.93, 2.93, 2.93, 3.05, 3.07, 3.07, 3.09, 3.16, 3.34, 3.35, 3.39]}, "next_atom_beyond_those_A": 3.56, "Voronoi_volume_A3": 19.1, "from_the_nearest_Rh_site_A": 0.52, "Bader_charge_e": 1.34}, "emptiest_Rh_site_before_it_was_emptied": {"height_A": 1.15, "neighbours_A": {"Rh": [2.37, 2.58, 2.58, 2.6, 2.6, 2.65, 2.65, 2.78, 2.78, 2.85]}, "next_atom_beyond_those_A": 3.63, "Voronoi_volume_A3": 14.3}, "nearest_atom_to_that_site_now_A": 1.83, "Ca_to_that_A": 2.57, "host_atoms_well_off_their_sites": 2, "over_the_lowest_form_eV": {"r²SCAN": 1.19}}, {"form": "D", "Ca": {"height_A": 0.98, "neighbours_A": {"Rh": [2.65, 2.76, 2.81, 2.89, 2.96, 2.98, 3.13, 3.14, 3.17, 3.19, 3.3]}, "next_atom_beyond_those_A": 3.47, "Voronoi_volume_A3": 20.4, "from_the_nearest_Rh_site_A": 0.89, "Bader_charge_e": 1.34}, "emptiest_Rh_site_before_it_was_emptied": {"height_A": 0.03, "neighbours_A": {"Rh": [2.76, 2.76, 2.77, 2.77, 2.78, 2.78, 2.79, 2.83, 2.83, 2.85, 2.86, 2.88]}, "next_atom_beyond_those_A": 3.8, "Voronoi_volume_A3": 16.2}, "nearest_atom_to_that_site_now_A": 2.01, "Ca_to_that_A": 2.01, "over_the_lowest_form_eV": {"r²SCAN": 1.59}}, {"form": "E", "Ca": {"height_A": 0.15, "neighbours_A": {"Rh": [2.77, 2.82, 2.82, 2.83, 2.85, 2.89, 2.91, 3.04, 3.09, 3.09, 3.16]}, "next_atom_beyond_those_A": 3.55, "Voronoi_volume_A3": 20.0, "from_the_nearest_Rh_site_A": 0.35, "Bader_charge_e": 1.32}, "emptiest_Rh_site_before_it_was_emptied": {"height_A": 1.79, "neighbours_A": {"Rh": [2.6, 2.65, 2.65, 2.71, 2.71, 2.71, 2.73, 2.74, 2.74, 2.77, 2.77]}, "next_atom_beyond_those_A": 3.66, "Voronoi_volume_A3": 15.0}, "nearest_atom_to_that_site_now_A": 2.42, "Ca_to_that_A": 2.42, "over_the_lowest_form_eV": {"r²SCAN": 1.81}}, {"form": "F", "Ca": {"height_A": 0.77, "neighbours_A": {"Rh": [2.51, 2.74, 2.76, 2.77, 2.86, 2.88, 2.9, 2.92, 2.95, 3.02]}, "next_atom_beyond_those_A": 3.44, "Voronoi_volume_A3": 17.4, "from_the_nearest_Rh_site_A": 0.48, "Bader_charge_e": 1.25}, "emptiest_Rh_site_before_it_was_emptied": {"height_A": 1.22, "neighbours_A": {"Rh": [2.37, 2.59, 2.59, 2.6, 2.61, 2.64, 2.64, 2.79, 2.83, 2.83]}, "next_atom_beyond_those_A": 3.64, "Voronoi_volume_A3": 14.4}, "nearest_atom_to_that_site_now_A": 1.86, "Ca_to_that_A": 4.87, "host_atoms_well_off_their_sites": 1, "over_the_lowest_form_eV": {"r²SCAN": 2.81}}, {"form": "G", "Ca": {"height_A": 1.11, "neighbours_A": {"Rh": [2.45, 2.63, 2.65, 2.75, 2.78, 2.88, 2.89, 2.95, 3.07, 3.12]}, "next_atom_beyond_those_A": 3.49, "Voronoi_volume_A3": 16.9, "from_the_nearest_Rh_site_A": 0.27, "Bader_charge_e": 1.21}, "emptiest_Rh_site_before_it_was_emptied": {"height_A": 1.15, "neighbours_A": {"Rh": [2.37, 2.58, 2.58, 2.6, 2.6, 2.65, 2.65, 2.78, 2.78, 2.85]}, "next_atom_beyond_those_A": 3.63, "Voronoi_volume_A3": 14.3}, "nearest_atom_to_that_site_now_A": 1.72, "Ca_to_that_A": 4.45, "host_atoms_well_off_their_sites": 1, "over_the_lowest_form_eV": {"r²SCAN": 2.86}}], "lowest_form_over_the_lowest_state_of_Ca_here_eV": {"r²SCAN": 0.0, "PBEsol": 0.0, "RPBE": 0.0}, "main_hops": [{"hop": 1, "between_forms": ["D", "E"], "atoms_that_move_A": [["Ca", 1.66]], "Ca_at_the_top": {"height_A": 0.43, "neighbours_A": {"Rh": [2.67, 2.69, 2.77, 2.78, 2.88, 2.94, 3.07, 3.19]}, "next_atom_beyond_those_A": 3.42, "Voronoi_volume_A3": 20.9, "Bader_charge_e": 1.33}, "top_over_its_two_ends_eV": {"r²SCAN": [0.27, 0.06]}, "top_over_the_lowest_form_eV": {"r²SCAN": 1.87}}, {"hop": 2, "between_forms": ["one that isn't listed", "one that isn't listed"], "atoms_that_move_A": [["Rh", 2.5], ["Rh", 2.49]], "Rh_at_the_top": {"height_A": 1.26, "neighbours_A": {"Rh": [2.47, 2.51, 2.53, 2.55, 2.59, 2.6]}, "next_atom_beyond_those_A": 3.09, "Voronoi_volume_A3": 16.1, "Bader_charge_e": 0.01}, "top_over_the_lowest_form_eV": {"r²SCAN": 2.64}}, {"hop": 3, "between_forms": ["one that isn't listed", "one that isn't listed"], "atoms_that_move_A": [["Rh", 2.6], ["Rh", 2.56]], "Rh_at_the_top": {"height_A": 1.19, "neighbours_A": {"Rh": [2.49, 2.52, 2.53, 2.6, 2.63, 2.7, 2.77, 2.92]}, "next_atom_beyond_those_A": 3.22, "Voronoi_volume_A3": 15.8, "Bader_charge_e": 0.02}, "top_over_the_lowest_form_eV": {"r²SCAN": 2.68}}, {"hop": 4, "between_forms": ["D", "C"], "atoms_that_move_A": [["Rh", 2.76], ["Rh", 2.05], ["Rh", 1.07], ["Rh", 1.06]], "Rh_at_the_top": {"height_A": 1.02, "neighbours_A": {"Rh": [2.34, 2.47, 2.51, 2.72, 2.75, 2.77, 2.83, 3.0]}, "next_atom_beyond_those_A": 3.04, "Voronoi_volume_A3": 16.0, "Bader_charge_e": -0.1}, "top_over_its_two_ends_eV": {"r²SCAN": [1.1, 1.5]}, "top_over_the_lowest_form_eV": {"r²SCAN": 2.69}}, {"hop": 5, "between_forms": ["G", "B"], "atoms_that_move_A": [["Rh", 2.51], ["Ca", 2.29], ["Rh", 1.2]], "Ca_at_the_top": {"height_A": 1.15, "neighbours_A": {"Rh": [2.48, 2.62, 2.63, 2.81, 2.85, 2.92, 2.94, 3.0, 3.12]}, "next_atom_beyond_those_A": 3.28, "Voronoi_volume_A3": 17.7, "Bader_charge_e": 1.24}, "top_over_its_two_ends_eV": {"r²SCAN": [0.36, 2.25]}, "top_over_the_lowest_form_eV": {"r²SCAN": 3.22}}, {"hop": 6, "between_forms": ["one that isn't listed", "F"], "atoms_that_move_A": [["Rh", 1.83], ["Rh", 1.02]], "Rh_at_the_top": {"height_A": 0.17, "neighbours_A": {"Rh": [2.56, 2.58, 2.62, 2.77, 2.82, 2.93, 2.94, 3.04, 3.09, 3.16]}, "next_atom_beyond_those_A": 3.42, "Voronoi_volume_A3": 17.5, "Bader_charge_e": 0.05}, "top_over_the_lowest_form_eV": {"r²SCAN": 3.3}}, {"hop": 7, "between_forms": ["F", "A"], "atoms_that_move_A": [["Rh", 3.14], ["Rh", 2.68], ["Rh", 1.09], ["Ca", 0.83]], "Ca_at_the_top": {"height_A": 0.86, "neighbours_A": {"Rh": [2.42, 2.7, 2.74, 2.77, 2.81, 2.85, 2.89, 2.9, 2.92, 2.97]}, "next_atom_beyond_those_A": 3.57, "Voronoi_volume_A3": 16.8, "Bader_charge_e": 1.22}, "top_over_its_two_ends_eV": {"r²SCAN": [0.51, 3.32]}, "top_over_the_lowest_form_eV": {"r²SCAN": 3.32}}], "lowest_route_along_[001]": {"hops_in_a_repeat": 20, "repeat_A": {"[001]": 3.8, "[1-20]": 0.0}, "highest_hop": 4, "migration_barrier_eV": {"r²SCAN": 2.69, "PBEsol": 2.96, "RPBE": 2.51}}, "lowest_route_along_[1-20]": {"hops_in_a_repeat": 11, "repeat_A": {"[001]": 1.9, "[1-20]": 4.25}, "highest_hop": 7, "migration_barrier_eV": {"r²SCAN": 3.32, "PBEsol": 3.44, "RPBE": 3.16}}}, {"defect": "Ca as an interstitial, or on a site beside an interstitial Rh atom", "searched": {"PET-MAD": {"starts": 160, "forms": 88, "paths": 841}, "r²SCAN": {"forms": 27, "paths": 16, "further_tops_looked_at": 26}}, "forms": [{"form": "A", "Ca": {"height_A": 0.05, "neighbours_A": {"Rh": [2.79, 2.82, 2.83, 2.87, 2.88, 2.9, 2.92, 2.92, 2.92, 2.98, 3.02, 3.04, 3.04]}, "next_atom_beyond_those_A": 3.67, "Voronoi_volume_A3": 17.7, "from_the_nearest_Rh_site_A": 0.11, "Bader_charge_e": 1.3}, "Rh_atom_farthest_off_a_site": {"height_A": 0.1, "neighbours_A": {"Rh": [2.38, 2.41, 2.48, 2.5, 2.51, 2.53, 2.54, 2.73], "Ca": [2.83]}, "next_atom_beyond_those_A": 3.02, "Voronoi_volume_A3": 12.8, "from_the_nearest_Rh_site_A": 2.1}, "Ca_to_that_A": 2.83, "host_atoms_well_off_their_sites": 1, "over_the_lowest_form_eV": {"r²SCAN": 0.0}}, {"form": "B", "Ca": {"height_A": 0.04, "neighbours_A": {"Rh": [2.84, 2.85, 2.87, 2.87, 2.88, 2.89, 2.89, 2.9, 2.9, 2.91, 2.95, 2.97]}, "next_atom_beyond_those_A": 3.64, "Voronoi_volume_A3": 17.8, "from_the_nearest_Rh_site_A": 0.04, "Bader_charge_e": 1.29}, "Rh_atom_farthest_off_a_site": {"height_A": 0.05, "neighbours_A": {"Rh": [2.37, 2.37, 2.48, 2.48, 2.48, 2.49, 2.59, 2.67, 2.68]}, "next_atom_beyond_those_A": 3.2, "Voronoi_volume_A3": 12.5, "from_the_nearest_Rh_site_A": 2.06}, "Ca_to_that_A": 4.61, "host_atoms_well_off_their_sites": 1, "over_the_lowest_form_eV": {"r²SCAN": 0.05}}, {"form": "C", "Ca": {"height_A": 0.04, "neighbours_A": {"Rh": [2.81, 2.83, 2.84, 2.88, 2.93, 2.93, 2.95, 2.95, 2.97, 2.97, 2.98, 2.99, 3.0]}, "next_atom_beyond_those_A": 3.46, "Voronoi_volume_A3": 17.7, "from_the_nearest_Rh_site_A": 0.08, "Bader_charge_e": 1.3}, "Rh_atom_farthest_off_a_site": {"height_A": 0.2, "neighbours_A": {"Rh": [2.36, 2.45, 2.49, 2.53, 2.53, 2.58, 2.6, 2.74, 2.98], "Ca": [2.98]}, "next_atom_beyond_those_A": 3.2, "Voronoi_volume_A3": 13.3, "from_the_nearest_Rh_site_A": 2.07}, "Ca_to_that_A": 2.98, "host_atoms_well_off_their_sites": 2, "over_the_lowest_form_eV": {"r²SCAN": 0.64}}, {"form": "D", "Ca": {"height_A": 0.04, "neighbours_A": {"Rh": [2.62, 2.62, 2.86, 2.96, 2.98, 3.11, 3.11, 3.17, 3.19, 3.22, 3.32, 3.32, 3.34]}, "next_atom_beyond_those_A": 3.83, "Voronoi_volume_A3": 19.7, "from_the_nearest_Rh_site_A": 1.4, "Bader_charge_e": 1.32}, "Rh_atom_farthest_off_a_site": {"height_A": 0.05, "neighbours_A": {"Rh": [2.38, 2.39, 2.52, 2.55, 2.55, 2.68, 2.9], "Ca": [2.62]}, "next_atom_beyond_those_A": 3.07, "Voronoi_volume_A3": 14.3, "from_the_nearest_Rh_site_A": 2.15}, "Ca_to_that_A": 2.62, "host_atoms_well_off_their_sites": 2, "over_the_lowest_form_eV": {"r²SCAN": 0.83}}, {"form": "E", "Ca": {"height_A": 1.0, "neighbours_A": {"Rh": [2.42, 2.76, 2.77, 2.78, 2.79, 2.81, 2.82, 2.84, 2.97, 2.98]}, "next_atom_beyond_those_A": 3.49, "Voronoi_volume_A3": 16.9, "from_the_nearest_Rh_site_A": 0.15, "Bader_charge_e": 1.22}, "Rh_atom_farthest_off_a_site": {"height_A": 0.03, "neighbours_A": {"Rh": [2.36, 2.36, 2.52, 2.52, 2.53, 2.53, 2.57, 2.66, 2.66]}, "next_atom_beyond_those_A": 3.26, "Voronoi_volume_A3": 12.8, "from_the_nearest_Rh_site_A": 2.0}, "Ca_to_that_A": 3.49, "host_atoms_well_off_their_sites": 1, "over_the_lowest_form_eV": {"r²SCAN": 1.12}}, {"form": "F", "Ca": {"height_A": 1.05, "neighbours_A": {"Rh": [2.5, 2.55, 2.58, 2.63, 2.79, 2.85, 2.85, 2.87, 3.08]}, "next_atom_beyond_those_A": 3.19, "Voronoi_volume_A3": 16.1, "from_the_nearest_Rh_site_A": 0.57, "Bader_charge_e": 1.2}, "Rh_atom_farthest_off_a_site": {"height_A": 0.15, "neighbours_A": {"Rh": [2.34, 2.41, 2.49, 2.56, 2.56, 2.57, 2.75, 2.84, 2.93], "Ca": [2.63]}, "next_atom_beyond_those_A": 3.39, "Voronoi_volume_A3": 13.1, "from_the_nearest_Rh_site_A": 2.02}, "Ca_to_that_A": 2.63, "host_atoms_well_off_their_sites": 1, "over_the_lowest_form_eV": {"r²SCAN": 1.24}}, {"form": "G", "Ca": {"height_A": 1.3, "neighbours_A": {"Rh": [2.68, 2.76, 2.77, 2.91, 2.96, 3.03, 3.03, 3.07, 3.24, 3.27, 3.35, 3.43, 3.45, 3.47, 3.52, 3.52]}, "next_atom_beyond_those_A": 3.92, "Voronoi_volume_A3": 19.5, "from_the_nearest_Rh_site_A": 0.86, "Bader_charge_e": 1.33}, "Rh_atom_farthest_off_a_site": {"height_A": 0.04, "neighbours_A": {"Rh": [2.37, 2.39, 2.47, 2.49, 2.49, 2.51, 2.61, 2.66, 2.68]}, "next_atom_beyond_those_A": 3.2, "Voronoi_volume_A3": 12.6, "from_the_nearest_Rh_site_A": 2.06}, "Ca_to_that_A": 4.41, "host_atoms_well_off_their_sites": 2, "over_the_lowest_form_eV": {"r²SCAN": 1.29}}, {"form": "H", "Ca": {"height_A": 0.16, "neighbours_A": {"Rh": [2.73, 2.81, 2.84, 2.87, 2.92, 2.92, 3.02, 3.08, 3.12, 3.12, 3.13, 3.22, 3.35]}, "next_atom_beyond_those_A": 3.57, "Voronoi_volume_A3": 19.4, "from_the_nearest_Rh_site_A": 0.36, "Bader_charge_e": 1.32}, "Rh_atom_farthest_off_a_site": {"height_A": 0.02, "neighbours_A": {"Rh": [2.39, 2.41, 2.51, 2.51, 2.51, 2.53, 2.56, 2.64]}, "next_atom_beyond_those_A": 3.08, "Voronoi_volume_A3": 13.1, "from_the_nearest_Rh_site_A": 2.11}, "Ca_to_that_A": 3.08, "host_atoms_well_off_their_sites": 2, "over_the_lowest_form_eV": {"r²SCAN": 1.98}}], "main_hops": [{"hop": 1, "between_forms": ["D", "E"], "atoms_that_move_A": [["Rh", 2.29], ["Ca", 1.27]], "Ca_at_the_top": {"height_A": 0.68, "neighbours_A": {"Rh": [2.4, 2.66, 2.66, 2.68, 2.9, 2.95, 3.12]}, "next_atom_beyond_those_A": 3.19, "Voronoi_volume_A3": 17.8, "Bader_charge_e": 1.24}, "top_over_its_two_ends_eV": {"r²SCAN": [1.13, 0.84]}, "top_over_the_lowest_form_eV": {"r²SCAN": 1.96}}, {"hop": 2, "between_forms": ["one that isn't listed", "one that isn't listed"], "atoms_that_move_A": [["Rh", 0.97], ["Ca", 0.88]], "Ca_at_the_top": {"height_A": 0.05, "neighbours_A": {"Rh": [2.85, 2.88, 2.89, 2.93, 2.94, 2.95, 2.97, 3.02, 3.03, 3.26, 3.38, 3.51, 3.51, 3.59, 3.59, 3.6]}, "next_atom_beyond_those_A": 3.96, "Voronoi_volume_A3": 20.2, "Bader_charge_e": 1.35}, "top_over_the_lowest_form_eV": {"r²SCAN": 2.17}}, {"hop": 3, "between_forms": ["one that isn't listed", "one that isn't listed"], "atoms_that_move_A": [["Rh", 1.82], ["Rh", 1.73], ["Rh", 0.95], ["Rh", 0.91], ["Rh", 0.9]], "Rh_at_the_top": {"height_A": 0.94, "neighbours_A": {"Rh": [2.41, 2.5, 2.5, 2.55, 2.62, 2.62, 2.69, 2.87, 2.95]}, "next_atom_beyond_those_A": 3.2, "Voronoi_volume_A3": 14.6, "Bader_charge_e": 0.01}, "top_over_the_lowest_form_eV": {"r²SCAN": 2.19}}, {"hop": 4, "between_forms": ["H", "one that isn't listed"], "atoms_that_move_A": [["Rh", 2.26]], "Rh_at_the_top": {"height_A": 0.37, "neighbours_A": {"Rh": [2.48, 2.53, 2.55, 2.69, 2.73, 2.9, 3.11], "Ca": [2.9]}, "next_atom_beyond_those_A": 3.36, "Voronoi_volume_A3": 17.6, "Bader_charge_e": -0.11}, "top_over_the_lowest_form_eV": {"r²SCAN": 2.2}}, {"hop": 5, "between_forms": ["C", "H"], "atoms_that_move_A": [["Rh", 2.46], ["Rh", 2.37], ["Rh", 1.96]], "Rh_at_the_top": {"height_A": 1.56, "neighbours_A": {"Rh": [2.55, 2.55, 2.62, 2.65, 2.66, 2.74]}, "next_atom_beyond_those_A": 3.05, "Voronoi_volume_A3": 17.3, "Bader_charge_e": 0.04}, "top_over_its_two_ends_eV": {"r²SCAN": [1.57, 0.23]}, "top_over_the_lowest_form_eV": {"r²SCAN": 2.21}}, {"hop": 6, "between_forms": ["F", "G"], "atoms_that_move_A": [["Rh", 2.83], ["Rh", 2.59], ["Ca", 1.47]], "Ca_at_the_top": {"height_A": 1.26, "neighbours_A": {"Rh": [2.6, 2.7, 2.72, 2.73, 2.78, 2.89, 3.02, 3.03, 3.2, 3.22]}, "next_atom_beyond_those_A": 3.42, "Voronoi_volume_A3": 18.4, "Bader_charge_e": 1.28}, "top_over_its_two_ends_eV": {"r²SCAN": [1.17, 1.11]}, "top_over_the_lowest_form_eV": {"r²SCAN": 2.4}}], "lowest_route_along_[001]": {"highest_hop": 5, "migration_barrier_eV": {"r²SCAN": 2.21, "PBEsol": 2.41, "RPBE": 1.96}}, "lowest_route_along_[1-20]": {"hops_in_a_repeat": 10, "repeat_A": {"[001]": 1.9, "[1-20]": 4.25}, "highest_hop": 6, "migration_barrier_eV": {"r²SCAN": 2.4, "PBEsol": 2.66, "RPBE": 2.25}}}], "result": {"in the perfect crystal": {"carried_in_r²SCAN_by": "Ca in place of Rh, with one Rh vacancy", "activation_energy_eV": {"r²SCAN": 3.16, "PBEsol": 3.51, "RPBE": 2.91}}, "along [001]": {"carried_in_r²SCAN_by": "Ca in place of Rh, with one Rh vacancy", "activation_energy_eV": {"r²SCAN": 2.69, "PBEsol": 2.96, "RPBE": 2.51}}, "along [1-20]": {"carried_in_r²SCAN_by": "Ca in place of Rh, with one Rh vacancy", "activation_energy_eV": {"r²SCAN": 3.32, "PBEsol": 3.44, "RPBE": 3.16}}, "segregation_energy_eV_negative_if_bound": {"r²SCAN": -1.93, "PBEsol": -1.93, "RPBE": -1.93}, "easiest_top_over_the_lowest_state_in_the_perfect_crystal_eV": {"r²SCAN": 0.76, "PBEsol": 1.02, "RPBE": 0.58}, "easiest_direction_less_the_perfect_crystal_eV": {"r²SCAN": -0.47, "PBEsol": -0.55, "RPBE": -0.4}, "agreement": "The methods agree on the sign. In r²SCAN, PBEsol and RPBE the activation energy is lower along the boundary. They span 0.15 eV, or 27% of the largest.", "with_the_segregation_energy_counted": {"about": "That difference plus the segregation energy is the change in the activation energy of the flux of Ca, while it's dilute and in equilibrium with the perfect crystal. A strongly bound one soon fills its sites, and then gains less.", "easiest_direction_less_the_perfect_crystal_eV": {"r²SCAN": -2.4, "PBEsol": -2.49, "RPBE": -2.33}, "agreement": "The methods agree on the sign. In r²SCAN, PBEsol and RPBE that flux has a lower activation energy along the boundary. They span 0.16 eV, or 6% of the largest."}, "log10_rates": {"about": "The common logarithm of (kT/h) exp(−E/kT), per second, with that activation energy as E. The prefactor is assumed, and entropies and correlation are left out, so it may be off by a few powers of ten.", "at_100_C": {"easiest direction": {"r²SCAN": -23.4, "PBEsol": -27.1, "RPBE": -21.0, "spread": 6.1}, "perfect crystal": {"r²SCAN": -29.8, "PBEsol": -34.5, "RPBE": -26.4, "spread": 8.1}}, "at_400_C": {"easiest direction": {"r²SCAN": -7.0, "PBEsol": -9.0, "RPBE": -5.6, "spread": 3.4}, "perfect crystal": {"r²SCAN": -10.5, "PBEsol": -13.1, "RPBE": -8.6, "spread": 4.5}}}}, "structures": {"of": "Ca in place of Rh, with one Rh vacancy, at the boundary, relaxed in r²SCAN", "cell_A": [[9.5016, -4.2492, 0.0], [0.0, 8.4984, 0.0], [0.0, 0.0, 26.248]], "boundary_at_z_A": 13.12, "symbols": "Rh Rh Rh Rh Rh Rh Rh Rh Rh Rh Rh Rh Rh Rh Rh Rh Rh Rh Rh Rh Rh Rh Rh Rh Rh Rh Rh Rh Rh Rh Rh Rh Rh Rh Rh Rh Rh Rh Rh Rh Rh Rh Rh Rh Rh Rh Rh Rh Rh Rh Rh Rh Rh Rh Rh Rh Rh Rh Rh Rh Rh Rh Rh Rh Rh Rh Rh Rh Rh Rh Rh Rh Rh Rh Rh Rh Rh Rh Rh Rh Rh Rh Rh Rh Rh Rh Rh Rh Rh Rh Rh Rh Rh Rh Rh Rh Rh Rh Rh Rh Rh Rh Rh Rh Rh Rh Rh Rh Rh Rh Rh Rh Rh Rh Rh Rh Rh Rh Rh Rh Rh Rh Rh Rh Rh Rh Rh Rh Rh Rh Rh Rh Rh Rh Rh Rh Rh Rh Rh Rh Rh Rh Rh Rh Rh Rh Rh Rh Ca", "lowest_form_A": [[0.95, 2.61, 1.15], [2.85, 0.88, 1.79], [2.85, 0.83, 24.38], [0.95, 2.54, 25.02], [0.95, 0.02, 26.21], [4.75, 2.61, 1.15], [6.65, 0.88, 1.79], [6.65, 0.83, 24.38], [4.75, 2.54, 25.02], [4.75, 0.02, 26.21], [2.85, 6.86, 1.15], [4.75, 5.13, 1.79], [4.75, 5.08, 24.38], [2.85, 6.79, 25.02], [2.85, 4.27, 26.21], [8.55, 2.61, 1.15], [10.45, 0.88, 1.79], [10.45, 0.83, 24.38], [8.55, 2.54, 25.02], [8.55, 0.02, 26.21], [6.65, 6.86, 1.15], [8.55, 5.13, 1.79], [8.55, 5.08, 24.38], [6.65, 6.79, 25.02], [6.65, 4.27, 26.21], [-0.95, 3.43, 2.7], [0.95, 1.71, 3.58], [2.85, 0.03, 4.38], [-0.95, 2.57, 5.26], [0.95, 0.88, 6.15], [0.95, 3.42, 6.95], [2.84, 1.73, 7.83], [0.95, 0.05, 8.72], [0.95, 2.58, 9.57], [-0.97, 3.43, 11.26], [2.8, 0.87, 10.44], [0.95, 4.57, 13.08], [-0.97, 3.4, 14.91], [2.79, 0.84, 15.72], [0.95, 2.54, 16.59], [-0.94, 4.24, 17.48], [2.84, 1.69, 18.34], [0.95, 3.38, 19.21], [0.95, 0.83, 20.02], [-0.95, 2.52, 20.9], [0.95, 4.22, 21.76], [0.95, 1.65, 22.58], [-0.95, 3.38, 23.46], [2.85, 3.43, 2.7], [4.75, 1.71, 3.58], [6.65, 0.02, 4.39], [2.85, 2.57, 5.26], [4.74, 0.88, 6.13], [4.76, 3.43, 6.94], [6.65, 1.74, 7.8], [4.74, 0.03, 8.66], [4.74, 2.58, 9.47], [6.64, 0.88, 10.33], [2.87, 3.43, 11.26], [4.74, 1.69, 11.9], [4.77, 4.23, 13.09], [4.74, 1.66, 14.27], [2.87, 3.4, 14.91], [6.64, 0.84, 15.83], [4.74, 2.55, 16.7], [2.84, 4.24, 17.48], [6.65, 1.7, 18.37], [4.76, 3.39, 19.23], [4.74, 0.83, 20.03], [2.85, 2.52, 20.9], [4.75, 4.22, 21.78], [4.75, 1.66, 22.58], [2.85, 3.38, 23.46], [0.95, 7.68, 2.7], [2.85, 5.96, 3.58], [4.75, 4.27, 4.39], [0.95, 6.82, 5.25], [2.85, 5.12, 6.14], [2.84, 7.68, 6.92], [4.75, 5.99, 7.8], [2.84, 4.27, 8.68], [2.84, 6.86, 9.47], [4.76, 5.13, 10.33], [0.95, 7.67, 11.27], [2.89, 5.95, 11.88], [3.05, 8.32, 13.09], [2.89, 5.92, 14.28], [0.95, 7.64, 14.89], [4.76, 5.09, 15.83], [2.84, 6.82, 16.7], [0.95, 8.51, 17.45], [4.75, 5.95, 18.37], [2.84, 7.64, 19.24], [2.85, 5.07, 20.02], [0.95, 6.77, 20.91], [2.85, 8.47, 21.78], [2.85, 5.9, 22.58], [0.95, 7.63, 23.47], [6.65, 3.43, 2.7], [8.55, 1.71, 3.58], [10.45, 0.02, 4.4], [6.65, 2.57, 5.25], [8.55, 0.87, 6.14], [8.56, 3.44, 6.92], [10.45, 1.74, 7.8], [8.56, 0.02, 8.68], [8.56, 2.61, 9.47], [10.45, 0.85, 10.38], [6.62, 3.42, 11.22], [8.51, 1.7, 11.88], [8.35, 4.08, 13.09], [8.51, 1.67, 14.28], [6.62, 3.39, 14.95], [10.45, 0.82, 15.78], [8.56, 2.57, 16.7], [6.66, 4.24, 17.5], [10.45, 1.7, 18.36], [8.56, 3.39, 19.24], [8.55, 0.82, 20.02], [6.65, 2.52, 20.92], [8.55, 4.22, 21.78], [8.55, 1.65, 22.58], [6.65, 3.38, 23.47], [4.75, 7.68, 2.7], [6.65, 5.96, 3.58], [8.55, 4.28, 4.38], [4.75, 6.82, 5.25], [6.66, 5.12, 6.13], [6.64, 7.68, 6.94], [8.56, 5.98, 7.83], [6.66, 4.28, 8.66], [6.66, 6.83, 9.47], [8.6, 5.12, 10.44], [4.78, 7.67, 11.22], [6.66, 5.94, 11.9], [6.63, 8.48, 13.09], [6.66, 5.91, 14.27], [4.78, 7.64, 14.95], [8.61, 5.09, 15.72], [6.66, 6.8, 16.7], [4.74, 8.49, 17.5], [8.56, 5.94, 18.34], [6.64, 7.64, 19.23], [6.66, 5.08, 20.03], [4.75, 6.77, 20.92], [6.65, 8.47, 21.78], [6.65, 5.91, 22.58], [4.75, 7.63, 23.47], [0.95, 1.75, 13.08]], "top_of_the_easiest_route_A": [[0.95, 2.61, 1.15], [2.85, 0.88, 1.79], [2.85, 0.83, 24.38], [0.95, 2.54, 25.02], [0.95, 0.02, 26.21], [4.75, 2.61, 1.15], [6.65, 0.88, 1.79], [6.65, 0.83, 24.38], [4.75, 2.54, 25.02], [4.75, 0.02, 26.21], [2.85, 6.86, 1.15], [4.75, 5.13, 1.79], [4.75, 5.08, 24.38], [2.85, 6.79, 25.02], [2.85, 4.27, 26.21], [8.55, 2.61, 1.15], [10.45, 0.88, 1.79], [10.45, 0.83, 24.38], [8.55, 2.54, 25.02], [8.55, 0.02, 26.21], [6.65, 6.86, 1.15], [8.55, 5.13, 1.79], [8.55, 5.08, 24.38], [6.65, 6.79, 25.02], [6.65, 4.27, 26.21], [-0.94, 3.44, 2.69], [0.96, 1.71, 3.57], [2.87, 0.03, 4.38], [-0.93, 2.58, 5.24], [0.97, 0.89, 6.12], [0.97, 3.45, 6.9], [2.88, 1.76, 7.78], [0.98, 0.05, 8.65], [0.98, 2.61, 9.47], [2.89, 0.91, 10.32], [-0.89, 3.46, 11.16], [1.02, 1.79, 11.98], [1.0, 1.24, 14.34], [2.83, 0.78, 15.94], [0.88, 2.51, 16.65], [-0.99, 4.22, 17.45], [2.82, 1.66, 18.41], [0.91, 3.36, 19.24], [0.91, 0.81, 20.05], [-0.97, 2.51, 20.92], [0.94, 4.21, 21.79], [0.93, 1.64, 22.58], [-0.95, 3.37, 23.48], [2.86, 3.44, 2.69], [4.76, 1.72, 3.57], [6.66, 0.03, 4.37], [2.87, 2.58, 5.24], [4.78, 0.89, 6.1], [4.78, 3.45, 6.91], [6.68, 1.76, 7.81], [4.79, 0.06, 8.63], [4.79, 2.62, 9.44], [6.73, 0.89, 10.42], [2.88, 3.44, 11.21], [4.77, 1.73, 11.89], [4.69, 4.22, 13.1], [4.6, 1.63, 14.32], [2.75, 3.32, 14.93], [6.61, 0.78, 15.78], [4.7, 2.52, 16.76], [2.81, 4.19, 17.54], [6.64, 1.66, 18.35], [4.72, 3.37, 19.28], [4.73, 0.81, 20.05], [2.83, 2.51, 20.94], [4.73, 4.21, 21.8], [4.74, 1.65, 22.59], [2.84, 3.38, 23.48], [0.96, 7.68, 2.69], [2.86, 5.96, 3.57], [4.76, 4.28, 4.37], [0.97, 6.83, 5.25], [2.88, 5.14, 6.11], [2.88, 7.7, 6.91], [4.79, 6.0, 7.78], [2.9, 4.29, 8.63], [2.88, 6.86, 9.43], [4.78, 5.12, 10.33], [1.06, 7.77, 11.21], [2.88, 5.95, 11.9], [2.94, 8.46, 13.04], [2.79, 5.86, 14.28], [0.56, 7.13, 14.38], [4.65, 5.04, 15.87], [2.8, 6.79, 16.75], [0.89, 8.45, 17.5], [4.72, 5.92, 18.41], [2.83, 7.62, 19.27], [2.82, 5.06, 20.05], [0.93, 6.76, 20.92], [2.84, 8.46, 21.8], [2.84, 5.9, 22.59], [0.94, 7.62, 23.48], [6.66, 3.43, 2.69], [8.56, 1.72, 3.57], [10.47, 0.03, 4.37], [6.67, 2.58, 5.25], [8.57, 0.89, 6.11], [8.58, 3.44, 6.93], [10.47, 1.74, 7.78], [8.57, 0.06, 8.64], [8.61, 2.6, 9.52], [10.52, 0.87, 10.29], [6.67, 3.45, 11.22], [9.05, 1.78, 12.1], [8.43, 4.37, 13.04], [7.07, 1.92, 13.34], [6.52, 3.46, 15.08], [10.47, 0.86, 15.93], [8.53, 2.48, 16.61], [6.61, 4.21, 17.56], [10.4, 1.67, 18.41], [8.52, 3.36, 19.24], [8.52, 0.81, 20.05], [6.63, 2.5, 20.93], [8.53, 4.21, 21.78], [8.54, 1.64, 22.58], [6.65, 3.37, 23.48], [4.76, 7.68, 2.69], [6.66, 5.96, 3.57], [8.57, 4.28, 4.38], [4.77, 6.83, 5.24], [6.68, 5.13, 6.11], [6.68, 7.7, 6.9], [8.58, 6.0, 7.79], [6.7, 4.3, 8.65], [6.7, 6.88, 9.44], [8.6, 5.15, 10.36], [4.72, 7.66, 11.1], [6.68, 5.99, 11.86], [6.15, 8.17, 13.11], [6.51, 5.87, 14.29], [4.64, 7.57, 15.05], [8.49, 5.04, 15.81], [6.65, 6.78, 16.7], [4.74, 8.44, 17.56], [8.52, 5.92, 18.36], [6.64, 7.61, 19.26], [6.62, 5.06, 20.06], [4.73, 6.76, 20.94], [6.64, 8.46, 21.8], [6.64, 5.9, 22.6], [4.74, 7.63, 23.48], [-0.59, 3.66, 14.1]]}, "notes_on_the_results": {"doubts": ["For Ca in place of Rh, with one Rh vacancy, at the boundary: in this narrow cell it can travel through its periodic image, by a closed row of displaced atoms or by leaving a part of itself behind, which is no lone defect's route. Such forms, and the hops whose proposed paths do so, were set aside. ", "For Ca in place of Rh, with one Rh vacancy, at the boundary: its highest hop along [001] moves 4 atoms at once, by 6.9 Å in all, in a cell only 8.5 Å wide, so its barrier may depend on that width.", "For Ca in place of Rh, with one Rh vacancy, at the boundary: its highest hop along [1-20] moves 4 atoms at once, by 7.7 Å in all, in a cell only 8.5 Å wide, so its barrier may depend on that width.", "For Ca as an interstitial, or on a site beside an interstitial Rh atom, at the boundary: its highest hop along [001] moves 3 atoms at once, by 6.8 Å in all, in a cell only 8.5 Å wide, so its barrier may depend on that width.", "For Ca as an interstitial, or on a site beside an interstitial Rh atom, at the boundary: its highest hop along [1-20] moves 3 atoms at once, by 6.9 Å in all, in a cell only 8.5 Å wide, so its barrier may depend on that width."]}, "run_times": ["search for forms and paths on the learned potential PET-MAD, 40 runs (107 to 151 atoms): 2 to 2,665 s each on 8 vCPUs (AMD EPYC, AMD EPYC 9755, Intel Xeon).", "search for forms and paths on the learned potential PET-MAD, 4 runs (149 to 151 atoms): 73 to 6,137 s each on 16 vCPUs (AMD EPYC, AMD EPYC 9755, Intel Xeon).", "force constants on the learned potential PET-MAD, from which DFT's optimiser starts, 33 runs (149 to 151 atoms): 41 to 312 s each on 8 vCPUs (AMD EPYC, AMD EPYC 9755, Intel Xeon).", "r²SCAN relaxations of forms, paths and saddles in the DFT code, 43 runs (149 to 151 atoms): 12 to 232 s each on one H100.", "r²SCAN single point, with a search for lower electronic states, in the DFT code, 34 runs (107 to 151 atoms): 35 to 90 s each on one H100.", "PBEsol stresses of the perfect crystal, for its lattice, in the DFT code (1 atoms): 6 s on 16 vCPUs (AMD EPYC).", "PBEsol single point, with a search for lower electronic states, in the DFT code, 11 runs (149 to 151 atoms): 27 to 37 s each on one H100.", "RPBE stresses of the perfect crystal, for its lattice, in the DFT code (1 atoms): 5 s on 16 vCPUs (AMD EPYC).", "RPBE single point, with a search for lower electronic states, in the DFT code, 11 runs (149 to 151 atoms): 28 to 39 s each on one H100.", "r²SCAN single point, with a search for lower electronic states, in the DFT code, 2 runs (108 to 150 atoms): 39 to 61 s each on one H200.", "PBEsol single point, with a search for lower electronic states, in the DFT code (150 atoms): 33 s on one H200.", "RPBE single point, with a search for lower electronic states, in the DFT code (150 atoms): 27 s on one H200.", "r²SCAN relaxations of forms, paths and saddles in the DFT code, 5 runs (107 to 108 atoms): 263 to 655 s each on 8 vCPUs (AMD EPYC 9755).", "PBEsol single point, with a search for lower electronic states, in the DFT code, 4 runs (107 to 108 atoms): 139 to 405 s each on 8 vCPUs (AMD EPYC, AMD EPYC 9755).", "RPBE single point, with a search for lower electronic states, in the DFT code, 4 runs (107 to 108 atoms): 259 to 514 s each on 8 vCPUs (AMD EPYC, AMD EPYC 9755)."]}